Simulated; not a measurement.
{"formula": "Zr5Ga2Bi2", "space_group": "Cmce", "property": "optical response and colour of a metal", "method": {"name": "r²SCAN", "program": "dft", "known_error": "In our tests on 21 metals, its reflectance near 633 nm missed the measured one by 4 percentage points in the median, but by 19 to 28 in copper, TiN and AuAl₂, and in an earlier test by 38 in VN."}, "notes": ["The spectrum is that of independent particles, without local fields or spin–orbit coupling. The free electrons' damping isn't calculated, but taken as 0.1 eV. The transitions between bands are smeared by 0.1 eV, and their lifetimes, which would smooth peaks and dips, are left out.", "A reflectance is a flat surface's at normal incidence, and the colour is that of its mirror reflection in daylight. They and ε are means over polarisations. The film is free-standing and has that mean ε, and the sunlight is AM1.5G. The sphere is far smaller than the wavelength, and a value for a range is a mean over photon energy. The dip is the lowest clear local minimum from 390 to 750 nm, and its place is only rough.", "The lowest plasmon is taken as the first energy at which ε₁ rises through zero with an ε₂ under 2, or under 5 if that zero is sharp. The strongest peak of energy loss can lie far higher. Over 8 eV ε₁ often grazes zero, so the plasmon can be many eV wide, and another zero could have counted. Its energy hasn't been tested against measurement."], "structure": {"cell": {"a": 14.579, "b": 7.473, "c": 7.404}, "sites": [["Zr", "4a", 0, 0, 0], ["Zr", "16g", 0.1223, 0.1666, 0.3296], ["Ga", "8f", 0, 0.128, 0.6268], ["Bi", "8d", 0.2091, 0, 0]], "relaxed_in": "r²SCAN", "starting_structure": "a calculated one from the Alexandria database"}, "values": {"unscreened_plasma_energy_of_free_electrons_eV": 2.28, "least_unscreened_plasma_energy_over_polarisations_eV": 2.05, "polarisation_of_plasmon_and_onset": "along c", "lowest_plasmon_eV": 16.38, "interband_onset_eV": null, "reflectance_percent": {"450 nm": 41, "550 nm": 45, "633 nm": 47, "650 nm": 47}, "permittivity_at_633_nm": {"ε1": 4.1, "ε2": 16}, "dip_in_reflectance": {"wavelength_nm": 420, "reflectance_percent": 40}, "interband_ε2": {"0.5 eV": 42, "0.75 eV": 29, "1 eV": 27, "1.25 eV": 25, "1.5 eV": 19, "2 eV": 16, "3 eV": 12, "5 eV": 12}, "colour_CIELAB": {"L*": 73, "a*": 0, "b*": 5, "C*": 5}, "sunlight_absorbed_by_an_opaque_piece_percent": 50, "daylight_through_a_10_nm_film_percent": 29, "width_of_hyperbolic_range_eV": 0.0, "absorption_of_a_small_sphere_in_water_um2_per_um3": {"400 to 700 nm": 14, "700 to 1350 nm": 5.8}, "mean_interband_ε2_from_800_to_2500_nm": 27}, "ground_state": {"method": "r²SCAN", "program": "dft", "energy_above_hull_meV_per_atom": 2, "magnetic_order": "none"}, "notes_on_the_results": {"notes": ["The free electrons' plasma energy is 2.28 eV (2.0 along a, 2.2 along b and 2.6 along c). The plasmon is given for light polarised along c, where the crystal conducts best. That polarisation's ε₁ first rises through zero at 0.48 eV, but with an ε₂ of 43 that is too damped to count as a plasmon. The lowest zero that is sharp, or has little loss, is the plasmon at 16.38 eV.", "For light polarised along c, the ε₂ of the transitions between bands is already over 1 at 0.3 eV, the lowest energy that is looked at, so no onset is given. A clear window, in which it stays under 1 just above the plasmon, is looked for only where the plasmon lies under 5 eV.", "At 633 nm, depending on the polarisation, it reflects 44% along a, 50% along b and 47% along c, a contrast of 6 points.", "The absorption of a small sphere of it in water has no strong, clear peak between 0.5 and 5 eV, but rises to 45 μm² per μm³ by 5 eV. The sphere's plasmon needs ε₁ near −3.5 and a small ε₂.", "From 0.48 eV to 0.89 eV, ε₁ is negative for one polarisation and positive for another, and that is the widest of several such stretches. But to count as hyperbolic it has to be larger in size than ε₂ in both, and no such range is 0.05 eV wide. Within that stretch it comes nearest at 0.67 eV, where ε is −10 + 33i along a, 5.6 + 27i along b and 11 + 36i along c."]}, "run_times": {"this_property": ["r²SCAN single point with independent-particle optics (18 atoms, 144 k-points, 36-point k-mesh for the optics, 282 bands, k·p interpolation between the k-points): 51 s on 16 vCPUs (AMD EPYC)."]}}